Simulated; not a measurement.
{"fragment": "Al(CH3)3", "formula": "AlC3H9", "covered_by": "F*, 18 in the cell, or 16.7 a nm²", "face": "RuAl(100)", "about": "Part of a network of reactions for the thermal atomic layer deposition of RuAl on itself. The slab was cut from the crystal at rev-vdW-DF2's lattice (a = 2.993 Å), and is 8.8 Å thick, with its lowest 57% of atoms held and Al outermost. In rev-vdW-DF2 it had the lowest surface energy of 8 endings of 5 low-index faces that aren't polar, each in its smallest cell, at chemical potentials midway between those of the film's equilibria with its two neighbouring solids. In rev-vdW-DF2's tests of this slab with Cl, CO and an adatom, a finer k-mesh than the energies' moved an energy of adsorption by up to 0.02 eV (0.9%), a wider cell (where the site was the same) by 0.02 eV (0.9%), and more held layers by 0.02 eV (1.2%), where the percentages are of those energies' mean size.", "method": "Plane-wave PAW DFT in our DFT code. rev-vdW-DF2 made the structures and vibrations, from starts that learned potentials proposed, and r²SCAN+rVV10, optB88-vdW and RPBE are single points on those structures. optB88-vdW is close kin to rev-vdW-DF2, so their agreement shows little. RPBE has no dispersion, so it binds large fragments too weakly, to the slab and to each other. A star marks what is adsorbed. Energies are electronic, with no zero-point energy unless they say so. PET-MAD ran with D3 dispersion. The slab is Al48Ru36, with its lowest 48 atoms held, in a cell of 1.07 nm² by 30 Å, with a dipole correction. Its k-mesh is 2×2 shifted for structures and 3×3 for energies, which are extrapolated from a Gaussian smearing of 0.2 eV. Each energy had a search for lower electronic states. rev-vdW-DF2's also tested for a magnet, and the other methods have spin only where it found one. In a bond or a structure the slab's atoms are marked (s) and the layer's (l), and z is from the slab's highest atom under the layer alone. Atoms count as bonded within 1.22 times the sum of their covalent radii plus 0.1 Å, and hollows of different stacking aren't told apart. Wavenumbers are with the slab held still, so by the reduced mass the stretch of a bond to one of its atoms is too low, by up to about half where that atom is much the lighter. The layer is held still too, so the stretch of a heavy atom's bond to one of its light atoms can be several times too low. The layer's copies are spectators, and whatever the equation names is added to them. Every structure has that same count, which stay whole on the slab but are arranged anew, and its energy is taken against the layer alone, as its own search arranged it, which needn't be the lowest way. What is added can squeeze the spectators into the rest of a small cell, which can cost more than on a wide face at this coverage. Only a metal atom that is added, bare or in a complex, may bond to spectators, and not if one of its ligands is their like. Any other bond to one counts as another species, and so as another step. Whether such a layer would form, or last at a process's temperature, isn't tested here.", "the_layer_alone_in_rev-vdW-DF2": {"copies_by_their_bonds": {"F to 2 Al": 17, "F to 2 Al and 2 Ru": 1}}, "known_errors": ["Against 9 binding energies of H, O and small molecules on Ru, Rh and Ir, derived from measurements, the mean absolute error was 0.33 eV (29% of the mean size) in rev-vdW-DF2, 0.49 (43%) in r²SCAN+rVV10, 0.33 (29%) in optB88-vdW and 0.29 (25%) in RPBE. In rev-vdW-DF2, all of them were too strong. RPBE's error is mostly that of NH₃ and two alkanes, which it binds too weakly or not at all. In rev-vdW-DF2, 7 differences between them of over 0.2 eV (0.61 on average) were 25% off, and 100% had the right sign. So rev-vdW-DF2 missed our pass mark (0.2 eV and 25%, with differences under 50% off and 85% right in sign). Trends between faces are barely tested. No measured case had a halogen, a precursor or a large ligand, or was on Mo or a compound.", "In all 26 whole reactions that were checked against tabulated enthalpies (of metal halides, carbonyls and RuO₄), all four methods put the way from the gaseous precursor to the film too far uphill, by a mean 1.6 to 1.9 eV a molecule (47% to 57% of the mean size). Their spread doesn't show this error, and how it's shared among the steps is unknown.", "That check is of clean faces. Among spectators only two values were checked, water's binding among O on Ru and CO's barrier to burning among O on Rh (with 0.44 of a layer, against the measured 0.5), and the mean absolute error was 0.18 eV (20% of the mean size) in rev-vdW-DF2, 0.33 (37%) in r²SCAN+rVV10, 0.18 (21%) in optB88-vdW and 0.27 (30%) in RPBE. These are too few for a pass.", "A lower arrangement may exist. A fragment that is no step's reactant has seldom had such a start.", "Of 161 random states and tops on covered faces, a search twice as long from another seed found one lower by over 0.1 eV for 29 (18%), by 1.12 eV at most, and only a higher one for 25. It found one for 1 of the 2 that had none.", "In 14 random cases with no spin in the narrower cells, VASP's r²SCAN+rVV10 gave the saddles' heights over their two ends within 0.008 eV of this program's on average (1.0% of their mean size), and 0.04 eV at worst."], "search": "The learned potential PET-MAD relaxed 56 starts, and then 48 changes to the lowest. The starts brought the free molecule down onto the layer or into a hole in it, or took its poses from the clean face, so a lower form may lie behind a barrier. Some were set aside, as one of the slab's atoms left its site (13 starts). Another learned potential relaxed the lowest again. DFT relaxed 7 of the proposed structures.", "reaction": "Al(CH3)3(g) → Al(CH3)3*", "its_energy_eV": {"covered": {"rev-vdW-DF2": -0.42, "r²SCAN+rVV10": -0.45, "optB88-vdW": -0.6, "RPBE": 0.2, "range": "0.80 eV, 192% of their mean size (0.18 eV without RPBE)", "signs": "differ, but only by RPBE's"}, "clean": {"rev-vdW-DF2": -1.49, "r²SCAN+rVV10": -1.71, "optB88-vdW": -1.47, "RPBE": -0.55}}, "rise_from_the_clean_face_eV": {"rev-vdW-DF2": 1.06, "r²SCAN+rVV10": 1.26, "optB88-vdW": 0.87, "RPBE": 0.74, "range": "0.52 eV, 53% of their mean size (0.39 eV without RPBE)", "signs": "agree"}, "in_rev-vdW-DF2": {"bonded": "it lies clear of the slab", "bonded_on_the_clean_face": "Al to 4 Al and 1 Ru; C to 1 Al (×2)", "bonds_to_the_slab_Å": "none, and the nearest contact is 3.68 Å", "own_bonds_Å": {"Al1–C2": 1.97, "Al1–C6": 1.97, "Al1–C10": 1.97}, "bader_charge_e": 0.12, "bader_charges_e": {"Al1": 2.26, "C2": -0.72, "C6": -0.71, "C10": -0.71}, "work_function_eV": {"the_layer_alone": 6.17, "with_it": 6.1}, "wavenumbers_cm-1": "18 23 31 64 113 117 127 133 135 153 157 185 504 542 544 565 612 623 630 634 682 1082 1096 1138 1390 1394 1396 1400 1401 1412 2922 2924 2926 2990 2995 2996 3017 3026 3026", "to_the_nearest_spectators_Å": ["H12–F(l) 2.63", "H13–F(l) 2.63", "H5–F(l) 2.64"], "structure_Å": "Al1 0.00 0.00 3.69; C2 -1.04 -1.65 3.98; H3 -0.54 -2.55 3.59; H4 -1.17 -1.79 5.07; H5 -2.05 -1.60 3.55; C6 1.97 -0.04 3.79; H7 2.40 -1.00 3.46; H8 2.26 0.11 4.84; H9 2.43 0.77 3.21; C10 -0.88 1.76 3.80; H11 -0.84 2.09 4.85; H12 -0.36 2.53 3.21; H13 -1.93 1.74 3.50; F(l) -1.01 3.24 0.77; F(l) -2.53 1.15 1.00; F(l) -2.60 -1.32 0.98"}, "notes": ["Al(CH3)3* is bound differently on the clean face (Al to 4 Al and 1 Ru; C to 1 Al (×2)), so the two faces' values are of unlike states."], "doubts": ["Some of these results are doubtful; see the notes after them."], "notes_on_the_results": {"doubts": ["Al(CH3)3*, with the layer, moves an atom of the slab by about 0.8 Å, so it doesn't simply lie on the face as that was cut.", "In rev-vdW-DF2 3 of 7 starts of Al(CH3)3* didn't stay as they were. The lowest of those moved an atom of the surface by 2.2 Å, 0.59 eV below the given state, which may be short-lived."]}, "run_times": ["a search for a fragment's layers with the learned potential PET-MAD (109 atoms): 2,915 s on 16 vCPUs (AMD EPYC).", "anneals by molecular dynamics, and relaxations with a learned potential, and not DFT (102 atoms): 121 s on one shared H100.", "relaxations with a learned potential, and not DFT, 2 runs (102 to 115 atoms): 2 s each on one shared H100.", "rev-vdW-DF2 relaxation of a slab in our DFT code, 11 runs (102 to 115 atoms): 90 to 778 s each on 16 vCPUs (AMD EPYC, Intel Xeon).", "rev-vdW-DF2 single point on a slab in our DFT code, with a search for lower electronic states, 4 runs (102 to 115 atoms): 79 to 890 s each on 16 vCPUs (AMD EPYC, Intel Xeon).", "a search for a fragment's poses with the learned potential PET-MAD (97 atoms): 335 s on 16 vCPUs (AMD EPYC).", "a search for a fragment's poses among spectators with the learned potential PET-MAD (115 atoms): 623 s on 16 vCPUs (AMD EPYC).", "r²SCAN+rVV10 single point on a slab in our DFT code, with a search for lower electronic states, 2 runs (102 to 115 atoms): 275 to 404 s each on 16 vCPUs (AMD EPYC, Intel Xeon).", "optB88-vdW single point on a slab in our DFT code, with a search for lower electronic states, 2 runs (102 to 115 atoms): 50 to 51 s each on 16 vCPUs (AMD EPYC).", "RPBE single point on a slab in our DFT code, with a search for lower electronic states, 2 runs (102 to 115 atoms): 43 to 133 s each on 16 vCPUs (AMD EPYC, Intel Xeon).", "rev-vdW-DF2 force constants of an adsorbate by finite differences in our DFT code, 3 runs (115 atoms): 542 to 1,013 s each on 16 vCPUs (AMD EPYC, Intel Xeon)."]}